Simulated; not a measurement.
{"formula": "CaYSc2S4", "space_group": "P2/m", "property": "Bader charges", "method": {"name": "r²SCAN, with Bader's analysis of the density", "program": "our DFT code", "known_error": "In our tests on over 100 crystals, our DFT code's and VASP's mean charges of an element differed by 0.01 e in the median, and by about 0.3 e at most, in perchlorates, where our DFT code's match a calculation with all the electrons."}, "notes": ["A Bader charge is not an oxidation state: in a salt it's usually smaller, and in an alloy it also counts how the atoms share the space.", "Our own script averages the atoms' charges, and gives any maximum of the density on a bond between two like atoms of a non-metal or metalloid to those atoms.", "Electrons between the atoms, as in an electride, count as an atom's unless the density has a maximum there."], "structure": {"cell": {"a": 6.61, "b": 3.804, "c": 6.613, "beta": 109.26}, "sites": [["Ca", "1a", 0, 0, 0], ["Y", "1e", 0.5, 0.5, 0], ["Sc", "1f", 0, 0.5, 0.5], ["Sc", "1g", 0.5, 0, 0.5], ["S", "2m", 0.2453, 0, 0.7341], ["S", "2n", 0.2568, 0.5, 0.2669]], "relaxed_in": "r²SCAN", "starting_structure": "a calculated one from the Alexandria database"}, "values": {"mean_charges_e": {"Ca": 1.41, "Y": 1.76, "Sc": 1.65, "S": -1.62}, "mean_basin_volumes_Å3": {"Ca": 12.5, "Y": 15.1, "Sc": 11.1, "S": 26.8}}, "ground_state": {"method": "r²SCAN", "program": "our DFT code", "energy_above_hull_meV_per_atom": 37, "magnetic_order": "none"}, "run_times": {"this_property": ["Our DFT code, r²SCAN single point with Bader charges (8 atoms, 616 k-points): 10 s on 16 vCPUs (AMD EPYC)."]}}